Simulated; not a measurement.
{"material": "amorphous Ni₈₂P₁₃Al₅", "nominal_atomic_percent": {"Al": 5.0, "Ni": 82.0, "P": 13.0}, "how_its_cells_were_made": "The learned potential PET-MAD-S 1.6 cooled 6 melts of about 100 atoms (starting temperature 1500 to 1700 K) at 17 to 19 K/ps, with its pressure corrected to DFT's, to 45% of their starting temperature, and then to 300 K in a few ps. VASP, in r²SCAN at one k-point, with collinear spin from a ferromagnetic start, then relaxed each glass's atoms and volume at 0 K. So fast a quench leaves more disorder than a real glass has, and the composition may really crystallise or unmix.", "cell": "Number 2 of 6. One cell's values scatter about the glass's.", "atoms_in_the_cell": {"Al": 5, "Ni": 82, "P": 13}, "structure": {"method": "A learned potential's quench, relaxed in r²SCAN by VASP.", "cubic_cell_side_angstrom": 10.257, "positions_angstrom": {"Al": [[9.27, 6.66, 3.76], [7.68, 2.78, 8.07], [0.04, 1.22, 10.23], [0.43, 7.0, 10.23], [8.1, 0.36, 3.92]], "Ni": [[4.69, 1.38, 2.33], [8.46, 8.59, 2.4], [0.09, 0.2, 2.25], [6.83, 2.34, 3.16], [10.12, 5.84, 8.04], [7.39, 8.18, 7.01], [6.96, 6.53, 2.96], [2.21, 1.42, 3.26], [5.6, 1.09, 4.74], [4.24, 2.72, 0.3], [4.99, 7.28, 1.89], [9.5, 7.39, 6.13], [1.74, 1.75, 6.87], [4.39, 5.62, 9.96], [4.05, 3.88, 8.39], [6.94, 8.55, 0.59], [9.92, 9.01, 4.3], [4.34, 4.55, 6.03], [7.95, 0.61, 1.52], [1.54, 7.01, 6.91], [8.52, 2.09, 5.6], [10.12, 3.3, 8.25], [7.49, 5.9, 5.29], [3.92, 9.36, 1.38], [5.56, 6.85, 6.15], [6.48, 3.25, 5.59], [0.78, 9.55, 6.5], [3.86, 10.11, 9.29], [4.72, 7.98, 9.93], [5.55, 1.73, 8.72], [3.79, 6.24, 7.62], [9.23, 2.19, 2.76], [5.48, 9.29, 5.91], [8.67, 4.29, 6.57], [2.57, 8.09, 8.74], [0.17, 8.49, 8.42], [6.22, 9.58, 2.73], [0.54, 8.01, 2.22], [1.59, 0.3, 8.68], [6.81, 0.89, 6.83], [7.49, 8.34, 4.61], [2.5, 1.06, 0.78], [2.49, 3.13, 5.09], [7.78, 0.86, 9.44], [9.65, 0.99, 7.78], [0.18, 4.62, 10.26], [2.7, 4.94, 3.37], [6.25, 4.67, 7.47], [5.73, 0.33, 0.45], [4.72, 5.96, 4.06], [7.33, 4.32, 1.77], [8.62, 2.88, 0.29], [2.59, 4.64, 0.88], [4.44, 2.19, 6.59], [4.1, 9.72, 3.78], [0.63, 3.55, 3.74], [0.83, 5.7, 2.26], [8.22, 4.94, 9.27], [9.3, 9.22, 0.27], [2.72, 7.04, 0.8], [6.57, 6.2, 0.49], [8.36, 7.37, 9.27], [2.07, 5.62, 9.1], [0.99, 2.85, 1.5], [1.88, 2.99, 9.44], [1.93, 4.37, 7.12], [4.58, 3.25, 3.95], [1.48, 9.2, 0.3], [8.73, 9.89, 6.1], [3.2, 9.95, 6.85], [6.16, 9.48, 8.57], [1.22, 7.21, 4.51], [4.89, 4.74, 1.9], [2.97, 7.61, 3.06], [0.33, 5.21, 5.43], [1.95, 9.58, 4.59], [3.46, 7.8, 5.5], [6.08, 6.75, 8.52], [6.17, 3.92, 9.85], [0.26, 1.14, 4.78], [8.53, 4.2, 4.01], [8.82, 6.31, 1.3]], "P": [[0.24, 3.08, 5.98], [2.61, 5.71, 5.43], [3.18, 3.04, 2.21], [6.36, 4.51, 3.77], [9.52, 4.24, 1.97], [4.53, 8.32, 7.65], [3.33, 1.07, 5.13], [2.08, 9.58, 2.4], [7.97, 6.15, 7.44], [8.46, 9.45, 8.36], [3.35, 1.77, 8.5], [6.48, 2.27, 0.97], [5.4, 7.99, 4.05]]}}, "density": {"method": "The volume that VASP's r²SCAN gave after the learned potential's quench.", "known_error": "Against 31 measured amorphous metals it was 3% high on average, and its root-mean-square error in a change was 9%.", "g_per_cm3": 8.23}}